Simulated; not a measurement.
{"formula": "GdAgOSe", "space_group": "P4bm", "property": "electric field gradients and quadrupole couplings", "method": {"name": "r²SCAN", "program": "dft", "known_error": "In our tests on 74 crystals, none a known magnet or with a U, 83 quadrupole couplings lay typically 10% from the measured ones, but small ones can be far off, and in four salts with nearly degenerate d orbitals Fe's Mössbauer splittings were mostly 1.6 to 3 times too large."}, "notes": ["The gradients are for atoms at rest. Vzz is the tensor's principal value of largest size. A coupling is the size of eQVzz/h, for the isotope's tabulated quadrupole moment Q (Stone, IAEA, INDC(NDS)-0833, 2021). A site's number counts its element's sites in the structure's order.", "Spin–orbit coupling is left out, which can move the gradients at and beside Gd. In our tests it moved some heavy elements' by next to nothing, and Bi's in Bi₂Se₃ by over half.", "The gradient at Gd1 and Gd2 is less sure than the known error says: in our tests on three metals, Gd's was 0.4 to 1.6 times the measured one.", "The gradients are those of the magnetic state, whose order, uneven filling of the orbitals or slight distortion can give a site a gradient or an asymmetry that the structure's symmetry forbids. Where it makes a site's atoms differ, the largest is given. An NQR line leaves out the hyperfine field of that order, which would split it.", "The remaining notes are on the crystal's structure and ground state.", "The gap in r²SCAN is typically 20 to 30% too narrow, by our tests.", "r²SCAN can choose the wrong magnetic order, or give one to a crystal that really has none."], "caution": "Some of these results are doubtful; see the notes after them.", "structure": {"cell": {"a": 5.6, "c": 9.557}, "sites": [["Ag", "4c", 0.1892, 0.6892, 0], ["Gd", "2a", 0, 0, 0.3898], ["Gd", "2b", 0.5, 0, 0.6276], ["O", "4c", 0.2495, 0.7495, 0.5109], ["Se", "2a", 0, 0, 0.8045], ["Se", "2b", 0.5, 0, 0.2241]], "relaxed_in": "r²SCAN", "starting_structure": "a calculated one from the Open Quantum Materials Database"}, "values": {"sites": {"Ag": {"Vzz_1e21_V_per_m2": 7.29, "asymmetry": 0.91}, "Gd1": {"Vzz_1e21_V_per_m2": 14.8, "asymmetry": 0.0, "isotope": "155Gd", "quadrupole_coupling_size_MHz": 455, "highest_NQR_line_MHz": 227}, "Gd2": {"Vzz_1e21_V_per_m2": 16.7, "asymmetry": 0.04, "isotope": "155Gd", "quadrupole_coupling_size_MHz": 512, "highest_NQR_line_MHz": 256}, "O": {"Vzz_1e21_V_per_m2": 0.48, "asymmetry": 0.03, "Vzz_axis": "at 70° to its shortest bond (to Gd)", "isotope": "17O", "quadrupole_coupling_size_MHz": 0.299, "highest_NQR_line_MHz": 0.09}, "Se1": {"Vzz_1e21_V_per_m2": 9.88, "asymmetry": 0.0}, "Se2": {"Vzz_1e21_V_per_m2": 18.1, "asymmetry": 0.37}}}, "ground_state": {"method": "r²SCAN", "program": "dft", "energy_above_hull_meV_per_atom": 1, "magnetic_order": "ferrimagnetic"}, "notes_on_the_results": {"notes": ["Among the atoms of O, Vzz lies along 4 different directions.", "By Löwdin's projections, O's p orbital along the axis of Vzz holds 1.66 electrons, and the two across it 1.65 each on average. These counts move charge from anions to cations, so they compare only between sites with like neighbours, and to about 0.03 electron. In our tests an imbalance of under 0.2 electron followed the gradient poorly.", "Where the asymmetry is near 1, Vzz's sign and axis say little.", "The remaining notes are on the crystal's structure and ground state.", "The crystal's relaxation began in space group Pba2 with 16 atoms in the primitive cell, and ended within 0.03 Å of the higher symmetry of space group P4bm.", "Its opposed Gd moments are equal, as in an antiferromagnet, and it counts as ferrimagnetic only because no symmetry relates their sites."]}, "run_times": {"this_property": ["r²SCAN single point with electric field gradients (16 atoms, 128 k-points, spin-polarised): 3.8 min on 4 vCPUs (Intel Xeon).", "r²SCAN single point (16 atoms, 128 k-points, spin-polarised): 3.5 min on 4 vCPUs (Intel Xeon).", "Together these used 29 vCPU-minutes."]}}